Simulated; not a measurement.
{"formula": "MnPd9Pt2", "space_group": "P4/mmm", "property": "relaxed structure and formation energy", "method": {"name": "r²SCAN", "program": "dft", "known_error": "On magnetic metals in our tests, it missed measured formation enthalpies by 0.08 eV per atom and volumes by 2% on average. Its competing phases and elements may have used any of our builds. Put on one zero, their energies agreed within 0.13 meV per atom in nine of ten, but about one magnetic run in fifty ended in another state."}, "notes": ["A learned potential took the relaxation's first steps, and DFT finished it. No distortion of lower symmetry was looked for, except any that an order of spins or orbitals brings, so the crystal may be unstable against one.", "The values with spin–orbit coupling rest on a further run, with no atom moved and the spins started along c. All the others leave it out.", "The hull is built from a list of measured and predicted phases of these elements, in the same method. Most of those were relaxed by a learned potential and then loosely by DFT, which in a few left the potential's cell as it was.", "In our tests the cohesive energies of 22 transition metals missed by 0.4 eV per atom on average, and a compound carries its elements' errors in proportion.", "The states at the Fermi level are averaged over about 0.1 eV.", "A label such as Pd1 counts that element's sites, in the structure's order.", "The formation energy is relative to antiferromagnetic δ-Mn (lower in r²SCAN than its usual form), fcc Pd (ferromagnetic in r²SCAN, unlike the real metal; the moments lower that metal by about 10 meV per Pd atom) and fcc Pt.", "Our list of phases has no other structure of this formula, so none was compared.", "r²SCAN can give a metal moments that are too large, or that the real one lacks, and can choose the wrong order."], "values": {"formation_energy_eV_per_atom": -0.141, "energy_above_hull_meV_per_atom": 19, "cohesive_energy_eV_per_atom": 4.43, "band_gap_eV": 0.0, "states_at_fermi_level_per_eV_per_atom": 1.12, "unenhanced_sommerfeld_coefficient_mJ_per_K2_per_mol_of_atoms": 2.65, "density_g_per_cm3": 12.97, "volume_Å3_per_atom": 14.96, "magnetic_order": "ferromagnetic", "kind_of_order_is_decided_in_this_method": true, "net_moment_μB_per_formula_unit": 7.76, "formation_energy_with_spin_orbit_eV_per_atom": -0.143, "band_gap_with_spin_orbit_eV": 0.0, "states_at_fermi_level_with_spin_orbit_per_eV_per_atom": 1.25, "dimensions_of_bonding": 3, "is_polar": false, "nearest_neighbours_Å": {"Mn–Pd": 2.75, "Pd–Pd": 2.75, "Pd–Pt": 2.75}, "neighbours": {"Mn": "12 Pd at 2.75 Å [cuboctahedron]", "Pd1": "4 Mn at 2.75 Å and 8 Pd at 2.75 Å [cuboctahedron]", "Pd2": "8 Pd (4 at 2.75 and 4 at 2.80 Å) and 4 Pt at 2.75 Å [cuboctahedron]", "Pd3": "4 Pt at 2.75 Å and 8 Pd (4 at 2.77 and 4 at 2.80 Å) [cuboctahedron]", "Pd4": "8 Pd (6 at 2.75 and 2 at 2.77 Å), 2 Mn at 2.75 Å and 2 Pt at 2.82 Å [cuboctahedron]", "Pt": "12 Pd (8 at 2.75 and 4 at 2.82 Å) [cuboctahedron]"}, "shortest_distances_of_other_pairs_Å": {"Mn–Mn": 3.89, "Pt–Pt": 3.89, "Mn–Pt": 3.98}, "lowest_mixture_of_other_formulas": [{"formula": "Pd", "share_of_atoms": 0.583}, {"formula": "MnPd4Pt", "space_group": "Cmmm", "share_of_atoms": 0.25, "formation_energy_eV_per_atom": -0.294, "structure_is_by_analogy": true}, {"formula": "MnPt3", "space_group": "Pm-3m", "share_of_atoms": 0.167, "formation_energy_eV_per_atom": -0.515, "structure_is_from": "the Materials Project"}], "energy_above_that_mixture_meV_per_atom": 19}, "structure": {"cell": {"a": 3.89, "c": 11.867}, "sites": [["Mn", "1a", 0, 0, 0], ["Pd", "1c", 0.5, 0.5, 0], ["Pd", "2e", 0, 0.5, 0.5], ["Pd", "2h", 0.5, 0.5, 0.3302], ["Pd", "4i", 0, 0.5, 0.1642], ["Pt", "2g", 0, 0, 0.3358]], "relaxed_in": "r²SCAN", "before_relaxation": {"source": "a calculated one from the Alexandria database", "space_group": "P4/mmm", "cell": {"a": 3.928, "c": 11.899}, "sites": [["Mn", "1a", 0, 0, 0], ["Pd", "1c", 0.5, 0.5, 0], ["Pd", "2e", 0, 0.5, 0.5], ["Pd", "2h", 0.5, 0.5, 0.3303], ["Pd", "4i", 0, 0.5, 0.1636], ["Pt", "2g", 0, 0, 0.3351]]}}, "notes_on_the_results": {"notes": ["The relaxed crystal is itself among the listed phases, one from Alexandria."]}, "run_times": {"relaxation_and_ground_state": ["The learned potential PET-OMat, first guess at the structure, which DFT may not use (12 atoms): 9 s on 4 vCPUs (AMD EPYC).", "r²SCAN single point, 4 runs (12 atoms, spin-polarised): from 12 s (50 k-points) to 58 s (256 k-points, light settings) on 4 vCPUs (AMD EPYC), summing to 2.2 min.", "r²SCAN single point, 10 runs (spin-polarised): from 16 s (12 atoms, 486 k-points) to 2.5 min (48 atoms, 162 k-points) on 16 vCPUs (AMD EPYC), summing to 7.9 min.", "r²SCAN relaxation, 6 runs (spin-polarised): from 14 s (12 atoms, 196 k-points, 4 steps) to 4.0 min (48 atoms, 162 k-points, 4 steps) on 16 vCPUs (AMD EPYC), summing to 7.2 min.", "r²SCAN single point with band energies (12 atoms, 648 k-points, bands at 126 k-points, spin-polarised): 24 s on 16 vCPUs (AMD EPYC).", "r²SCAN single point with density of states (12 atoms, 128 k-points, 1,024-point k-mesh for the density of states, spin-polarised): 18 s on 16 vCPUs (AMD EPYC).", "r²SCAN+SOC single point with density of states (12 atoms, 128 k-points, 1,024-point k-mesh for the density of states): 54 s on 16 vCPUs (AMD EPYC).", "Together these used 4.6 vCPU-hours."]}}